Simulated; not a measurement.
{"formula": "Ti2InC", "space_group": "P6_3/mmc", "property": "the optical frequencies, with the atoms that move in each", "method": {"name": "lattice dynamics at Γ, starting from the crystal as relaxed in rev-vdW-DF2", "program": "VASP 6.6.1", "run_in": "rev-vdW-DF2", "as_run": ["VASP calculated the vibrations at Γ from displacements in rev-vdW-DF2, for the relaxed crystal."], "in_general": "The harmonic frequencies at the zone centre of the primitive cell are calculated in the ground state's own method and magnetic order, for a metal or an insulator. They leave out the longitudinal shift, anharmonicity and the rest of the zone, so they can't show that a crystal is stable. Against 15 or more crystals' measurements, r²SCAN's and HSE06's highest frequency was typically 2 or 3% off, more if soft. Our DFT code gives the force constants, or VASP the forces on displaced atoms, from which our own scripts take them. The scripts impose the crystal's symmetry and the acoustic sum rule, and find the modes."}, "notes": ["VASP calculated the vibrations at Γ from displacements in rev-vdW-DF2, for the relaxed crystal."], "structure": {"cell": {"a": 3.128, "c": 14.082}, "sites": [["Ti", "4f", "1/3", "2/3", 0.5787], ["In", "2c", "1/3", "2/3", 0.25], ["C", "2a", 0, 0, 0]], "relaxed_in": "rev-vdW-DF2", "starting_structure": "a calculated one from the Materials Project"}, "values": {"lowest_optical_vibration_at_Γ_in_cm⁻¹": 66, "highest_vibration_at_Γ_without_the_longitudinal_shift_in_cm⁻¹": 635}, "notes_on_the_results": {"notes": ["Optical vibrations at Γ in cm⁻¹, each with the element that has the largest share of its kinetic energy: 66 (×2, 100% In), 85 (×2, 89% Ti), 98 (×2, 48% In), 127 (98% In), 145 (89% Ti), 196 (48% In), 260 (×2, 100% Ti), 264 (×2, 100% Ti), 365 (100% Ti), 374 (98% Ti), 581 (89% C), 590 (89% C), 633 (×2, 89% C), 635 (×2, 89% C).", "Each element's frequency in cm⁻¹, if one of its atoms moved in every primitive cell, all in step, with the other atoms held, as a root mean square over sites and directions: Ti 266, In 97 and C 585. That leaves out the forces between an atom and its own copies, the nearest 3.1 Å away, so an atom that moved alone could be far faster. The root mean square of all the frequencies at Γ, with the three acoustic ones as zero, is 351 cm⁻¹."]}, "run_times": {"this_calculation": ["VASP, rev-vdW-DF2 forces in one displaced cell for Γ phonons, 5 runs (8 atoms, 1,024 k-points): 4.0 to 10 min each on 16 vCPUs, summing to 43 min."]}}